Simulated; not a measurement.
{"formula": "PS2", "space_group": "C2", "property": "band gap under pressure", "method": {"name": "r²SCAN+rVV10, from cells of slightly less and more volume with the shape and atoms relaxed, at 0 K", "program": "dft", "known_error": "In our tests of r²SCAN on nine mostly stiff crystals without moments, the gap's dE/d ln V was on average 1.0 eV from the measured one and its dE/dP 7 meV per GPa, though a soft crystal's error per GPa can be many times that."}, "notes": ["Its molecules, chains or layers are only weakly bound to one another, so the modulus, and any slope per GPa, is rough.", "The remaining notes are on the crystal's structure and ground state.", "The gap in r²SCAN+rVV10 is typically 20 to 30% too narrow, by our tests."], "caution": "Some of these results are doubtful; see the notes after them.", "values": {"gap_slope_with_pressure_meV_per_GPa": -94.6, "gap_slope_with_log_volume_eV": 1.36, "least_direct_gap_slope_with_log_volume_eV": 0.42, "hydrostatic_bulk_modulus_GPa": 14.4}, "structure": {"cell": {"a": 13.718, "b": 4.229, "c": 11.312, "beta": 122.64}, "sites": [["P", "4c", 0.1393, 0, 0.4524], ["P", "4c", 0.1833, 0.8452, 0.0498], ["S", "4c", 0.0302, 0.1299, 0.9337], ["S", "4c", 0.089, 0.2831, 0.5682], ["S", "4c", 0.1748, 0.6759, 0.8668], ["S", "4c", 0.2047, 0.3332, 0.3662]], "relaxed_in": "r²SCAN+rVV10", "starting_structure": "a calculated one from the Alexandria database"}, "ground_state": {"method": "r²SCAN+rVV10", "program": "dft", "energy_above_hull_meV_per_atom": 98, "band_gap_eV": 2.02, "magnetic_order": "none"}, "notes_on_the_results": {"notes": ["With 2% less and more volume (steps of 0.02 in ln V), and the shape and atoms relaxed, the pressure changes by +0.31 and −0.27 GPa, which is a bulk modulus of 14.4 GPa. Each 1% of volume changes a by −0.01%, b by 0.47% and c by 0.40%, and the angles too.", "The r²SCAN+rVV10 gap changes by −28 meV when squeezed and by +27 meV when stretched, so dE/d ln V is 1.36 eV and dE/dP is −94.6 meV per GPa.", "The least direct gap changes by −9 meV when squeezed and by +8 meV when stretched, so its dE/d ln V is 0.42 eV and its dE/dP is −28.9 meV per GPa.", "A slope of under 1 eV in the volume is within the method's error, so even its sign is unsure."]}, "run_times": {"this_property": ["r²SCAN+rVV10 relaxation in a fixed cell, 9 runs (12 atoms, 144 k-points): from 6 s (1 step) to 28 s (6 steps) on 16 vCPUs (AMD EPYC), summing to 2.4 min.", "r²SCAN+rVV10 single point with band energies, 3 runs (12 atoms, 36 k-points): from 7 s (bands at 40 k-points) to 9 s (bands at 62 k-points) on 16 vCPUs (AMD EPYC), summing to 25 s.", "Together these used 45 vCPU-minutes."]}}